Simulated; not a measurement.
{"formula": "Ni(NH2SO3)2·4H2O", "space_group": "P-1", "property": "band gap", "method": {"name": "HSE06, without phonons or spin–orbit coupling", "program": "dft", "known_error": "In our tests on 44 magnetic insulators of 3d metals, HSE06 missed the measured gap, mostly an edge of absorption, by 0.7 eV on average, and was usually too wide."}, "notes": ["The least direct gap is taken within one spin.", "Excitations within a partly filled d shell can absorb light far below this gap.", "Coordinates of k are in the reciprocal axes of the conventional cell.", "The remaining notes are on the crystal's structure and ground state.", "r²SCAN+U+rVV10 can choose the wrong magnetic order, or give one to a crystal that really has none."], "caution": "The crystal's structure or ground state is in some doubt; see the notes after the results.", "structure": {"cell": {"a": 6.462, "b": 6.575, "c": 6.648, "alpha": 88.75, "beta": 66.87, "gamma": 67.61}, "sites": [["N", "2i", 0.3038, 0.702, 0.8062], ["H", "2i", 0.1634, 0.8279, 0.3002], ["H", "2i", 0.1956, 0.0512, 0.2907], ["H", "2i", 0.2775, 0.6725, 0.6686], ["H", "2i", 0.247, 0.1835, 0.6938], ["H", "2i", 0.2736, 0.5857, 0.9061], ["H", "2i", 0.2576, 0.2362, 0.9196], ["Ni", "1a", 0, 0, 0], ["S", "2i", 0.396, 0.3508, 0.2752], ["O", "2i", 0.1088, 0.9746, 0.2551], ["O", "2i", 0.1543, 0.2154, 0.8545], ["O", "2i", 0.2557, 0.5709, 0.4096], ["O", "2i", 0.369, 0.3419, 0.069], ["O", "2i", 0.3586, 0.1725, 0.399]], "relaxed_in": "r²SCAN+U+rVV10 (U = 2.4 eV on Ni)", "starting_structure": "a calculated one from the Open Quantum Materials Database"}, "values": {"band_gap_eV": 5.9, "gap_type": "between opposite spins", "valence_top_at": "Γ", "conduction_bottom_at": "zone-boundary point k = (0.5, 0, 0)", "least_direct_gap_eV": 6.47, "least_direct_gap_at": "zone-boundary point k = (0, 0.5, −0.5)", "sizes_of_the_largest_moments_within_atomic_spheres_μB": {"Ni": 1.73}}, "ground_state": {"method": "r²SCAN+U+rVV10", "program": "dft", "energy_above_hull_meV_per_atom": 60, "band_gap_eV": 4.6, "magnetic_order": "ferromagnetic", "kind_of_order_is_decided_in_this_method": false}, "notes_on_the_results": {"notes": ["The valence top is in the majority spin, and the conduction bottom in the other.", "The remaining notes are on the crystal's structure and ground state.", "The magnetic order is undecided, since the lowest states are too close to rank with confidence.", "The gap depends on the order: in r²SCAN+U+rVV10 and on the same k-points, another state, with opposed spins and no net moment, has a gap that is 0.05 eV wider."]}, "run_times": {"this_property": ["HSE06 single point with band energies (27 atoms, 3×3×3 k-mesh, bands at 8 k-points, spin-polarised): 31 s on 16 vCPUs (Intel Xeon)."]}}